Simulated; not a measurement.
{"formula": "Ba3Co3(TeO6)(PO4)2", "space_group": "P321", "property": "altermagnetism and spin splitting", "method": {"name": "r²SCAN+U (U = 2.3 eV on Co)", "program": "dft", "known_error": "Its classing of a given order agreed with a second analysis for all 137 antiferromagnets in our tests, so it is as sure as the calculated order and structure."}, "notes": ["In the calculated order, spins are parallel out to 3.48 Å, and opposed in all of the Co–Co pairs at 5.32 Å and in 2/3 at 5.75 Å. The real crystal's pattern can be another.", "The values leave out spin–orbit coupling.", "The remaining notes are on the crystal's structure and ground state.", "In our tests on oxides, the gap in r²SCAN with a U missed measured ones by 0.5 eV on average, and was about as often too wide as too narrow.", "r²SCAN+U can choose the wrong magnetic order, or give one to a crystal that really has none."], "values": {"is_altermagnet": false, "largest_spin_moment_within_a_sphere_μB": 2.49}, "structure": {"cell": {"a": 8.497, "c": 5.322}, "sites": [["Ba", "3e", 0.4363, 0, 0], ["Co", "3f", 0.7636, 0, 0.5], ["P", "2d", "1/3", "2/3", 0.5384], ["Te", "1a", 0, 0, 0], ["O", "2d", "1/3", "2/3", 0.2512], ["O", "6g", 0.0938, 0.2146, 0.2088], ["O", "6g", 0.1899, 0.7093, 0.6485]], "relaxed_in": "r²SCAN+U (U = 2.3 eV on Co)", "starting_structure": "a calculated one from the Alexandria database"}, "ground_state": {"method": "r²SCAN+U", "program": "dft", "energy_above_hull_meV_per_atom": 1, "magnetic_order": "antiferromagnetic"}, "notes_on_the_results": {"notes": ["It isn't an altermagnet, since a translation takes one spin's atoms to the other's, which makes the two spins' bands the same at every k-point. None of the orders that were searched is one."]}}